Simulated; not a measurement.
{"formula": "Tl4Sc3NpTe8", "space_group": "R-3m", "property": "relaxed structure and formation energy", "method": {"name": "r²SCAN+rVV10", "program": "dft", "known_error": "On compounds of Pa to Cm in our tests, with or without rVV10, it missed over 50 measured formation enthalpies by 0.07 to 0.08 eV per atom and 147 volumes by 2.2% on average."}, "notes": ["A learned potential took the relaxation's first steps, and DFT finished it. No distortion of lower symmetry was looked for, except any that an order of spins or orbitals brings, so the crystal may be unstable against one.", "The values with spin–orbit coupling rest on a further run, with no atom moved and the spins started along c. All the others leave it out. With Pa to Cm we haven't tested the coupling's effect on the formation energy against measurement, and it can differ much between functionals and between programs.", "The hull is built from a list of measured and predicted phases of these elements, in the same method. Most of those were relaxed by a learned potential and then loosely by DFT, which in a few left the potential's cell as it was.", "In our tests the cohesive energies of 22 transition metals missed by 0.4 eV per atom on average, and a compound carries its elements' errors in proportion.", "In our tests the cohesive energies of Th to Cm missed by up to 1 eV per atom.", "Without spin–orbit coupling, which lowers free atoms of Tl, Pb, Bi and Po, the cohesive energy is too high.", "A label such as Tl1 counts that element's sites, in the structure's order.", "The formation energy is relative to hcp Tl, hcp Sc (ferromagnetic in r²SCAN+rVV10, unlike the real metal; the moments lower that metal by about 40 meV per Sc atom), α-Np and trigonal Te.", "Our list of phases has no other structure of this formula, so none was compared.", "A partly filled 5f shell has several states in r²SCAN, and a calculation can end in one that is up to 0.1 eV per atom above the lowest, with another gap and another ranking of the magnetic orders.", "The moments on neptunium are the spins alone, without the orbital moment, which opposes the spin and is usually as large or larger. The real moments on neptunium, and their order, may be quite different, or they may vanish.", "Neptunium has no stable isotope, so this crystal is radioactive.", "Its band edges weren't searched for again with spin–orbit coupling, so its gap with that may be too wide. Its two gaps alone don't show whether spin–orbit coupling has inverted the bands.", "With spin–orbit coupling a gap in r²SCAN+rVV10 is usually too narrow, unless the bands are inverted, so it needn't be nearer the real one than the gap without.", "r²SCAN+rVV10 can choose the wrong magnetic order, or give one to a crystal that really has none."], "caution": "Some of these results are doubtful; see the notes after them.", "structure": {"cell": {"a": 8.615, "c": 24.106}, "sites": [["Tl", "3a", 0, 0, 0], ["Tl", "9e", 0.5, 0, 0], ["Sc", "9d", 0.5, 0, 0.5], ["Np", "3b", 0, 0, 0.5], ["Te", "6c", 0, 0, 0.2343], ["Te", "18h", 0.1589, 0.8411, 0.0966]], "relaxed_in": "r²SCAN+rVV10", "before_relaxation": {"source": "a calculated one from the Alexandria database", "space_group": "R-3m", "cell": {"a": 8.645, "c": 24.418}, "sites": [["Tl", "3a", 0, 0, 0], ["Tl", "9e", 0.5, 0, 0], ["Sc", "9d", 0.5, 0, 0.5], ["Np", "3b", 0, 0, 0.5], ["Te", "6c", 0, 0, 0.2337], ["Te", "18h", 0.1601, 0.8399, 0.0976]]}}, "values": {"formation_energy_eV_per_atom": -1.051, "energy_above_hull_meV_per_atom": 13, "cohesive_energy_eV_per_atom": 3.99, "band_gap_eV": 0.45, "density_g_per_cm3": 7.11, "volume_Å3_per_atom": 32.28, "magnetic_order": "antiferromagnetic", "kind_of_order_is_decided_in_this_method": false, "net_moment_μB_per_formula_unit": 0.0, "formation_energy_with_spin_orbit_eV_per_atom": -1.002, "band_gap_with_spin_orbit_eV": 0.24, "dimensions_of_bonding": 3, "is_polar": false, "nearest_neighbours_Å": {"Sc–Te": 2.96, "Np–Te": 3.1, "Tl–Te": 3.32}, "neighbours": {"Tl1": "6 Te at 3.32 Å [TlTe₆ octahedron, angles 76 to 104°]", "Tl2": "6 Te at 3.45 Å [TlTe₆ octahedron, angles 77 to 103°]", "Sc": "6 Te (4 at 2.96 and 2 at 2.97 Å) [ScTe₆ octahedron, angles 87 to 93°]", "Np": "6 Te at 3.10 Å [NpTe₆ octahedron, angles 87 to 93°]", "Te1": "3 Sc at 2.97 Å and 3 Tl at 3.45 Å", "Te2": "2 Sc at 2.96 Å, 1 Np at 3.10 Å and 3 Tl (1 at 3.32 and 2 at 3.45 Å)"}, "lowest_mixture_of_other_formulas": [{"formula": "TlScTe2", "space_group": "R-3m", "share_of_atoms": 0.75, "formation_energy_eV_per_atom": -1.079, "structure_is_from": "the Materials Project"}, {"formula": "TlNpTe2", "space_group": "R-3m", "share_of_atoms": 0.25, "formation_energy_eV_per_atom": -1.017, "structure_is_from": "OQMD"}], "energy_above_that_mixture_meV_per_atom": 13}, "notes_on_the_results": {"notes": ["Through its 6 Te, Tl1 shares edges with 6 Tl and 6 Sc, and corners with 6 Np. Through its 6 Te, Tl2 shares edges with 6 Tl, 4 Sc and 2 Np, and corners with 6 Sc. Through its 6 Te, Sc shares edges with 6 Tl, 4 Sc and 2 Np, and corners with 6 Tl. Through its 6 Te, Np shares edges with 6 Tl and 6 Sc, and corners with 6 Tl.", "The magnetic order is undecided, since the lowest states are too close to rank with confidence.", "Whether the band gap is direct is left open, since the calculated cell, of 32 atoms, is nearly 8 copies of a smaller one, whose bands it folds together.", "In r²SCAN+rVV10, a gap as narrow as this crystal's is often half the real one, or less."]}, "run_times": {"relaxation_and_ground_state": ["The learned potential PET-OMat, first guess at the structure, which DFT may not use (16 atoms): 9 s on 4 vCPUs (AMD EPYC).", "r²SCAN+rVV10 single point, 4 runs (16 atoms, spin-polarised): from 82 s (32 k-points, light settings) to 2.3 min (25 k-points) on 4 vCPUs (Intel Xeon), summing to 7.1 min.", "r²SCAN+rVV10 single point, 5 runs (spin-polarised): from 49 s (32 atoms, 16 k-points, light settings) to 24 min (32 atoms, 48 k-points) on 16 vCPUs (Intel Xeon), summing to 28 min.", "r²SCAN+rVV10 relaxation, 2 runs (16 atoms, spin-polarised): 73 s (50 k-points, 6 steps) and 2.1 min (108 k-points, 2 steps) on 16 vCPUs.", "r²SCAN+rVV10 relaxation, 3 runs (32 atoms, spin-polarised): from 23 min (18 k-points, 4 steps) to 40 min (54 k-points, 2 steps) on 32 vCPUs (Intel Xeon), summing to 90 min.", "r²SCAN+rVV10 relaxation, with its SCF unconverged, 2 runs (32 atoms, spin-polarised, 1 step): 6.0 min (18 k-points) and 25 min (54 k-points) on 16 vCPUs (Intel Xeon).", "r²SCAN+rVV10 single point with band energies, 3 runs (32 atoms, spin-polarised): from 4.1 min (12 k-points, bands at 10 k-points) to 10 min (54 k-points, bands at 75 k-points) on 16 vCPUs, summing to 20 min.", "r²SCAN+rVV10+SOC single point with band energies (32 atoms, 12 k-points, bands at 10 k-points): 44 min on 16 vCPUs (Intel Xeon).", "Together these used 82 vCPU-hours."]}}